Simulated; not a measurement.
{"material": "amorphous Ga₀.₈Sr₀.₂O₁.₄ on GaN", "family": "amorphous insulators on GaN and silicon carbide", "design": {"channel": "GaN", "host": "Ga", "guest": "Sr", "share": 0.2, "nitrogen": 0}, "what": "one periodic stack of amorphous Ga₀.₈Sr₀.₂O₁.₄ and GaN(0001), with two interfaces", "formula": "Ga160Sr10H18N120O79", "method": "Quenched from the melt with the learned potential PET-MAD, and partly relaxed in r²SCAN with the channel's inner planes held. The barriers use this stack's line-up, HSE06 edges for the channel, and dielectric-dependent PBE0 edges for the vibrating glass. The channel is two mirrored halves, whose backs are capped with hydrogen and face each other across a gap.", "check_against_measurements": {"summary": "Barriers for holes were compared with 18 photoemission values from three groups, mostly of simple oxides on GaN. A change of insulator within one group's values was 0.63 eV off, against 1.03 eV for predicting no change, but among the metal oxides alone it was hardly better than predicting no change. Barriers for electrons failed the same check (1.6 eV off, no better than no change), and oxynitrides, the interface's own dipole and the other properties are unchecked.", "properties": {"barrier for holes": {"bar": "missed, with an error in a change of 0.63 eV, where 0.5 was allowed and predicting no change gives 1.03", "least_change_taken_as_resolved": "0.65 eV"}}, "failed": {"barrier for electrons": "an error in a change of 1.63 eV, against a bar of 0.50 and 1.60 for predicting no change"}}, "known_limit": "Against 12 measured cases on GaN and SiC, ten of this method's conduction edges were within about 0.8 eV, as often high as low. MgO's was about 3 eV too low, and that of an oxide of Al and Ti 1.5 eV too high. So a change in the barrier for electrons between insulators was no better than predicting none.", "caveats": ["By our own rule, a cell is partly crystallised if its cations' strongest Bragg peak is over half a perfect crystal's. Glassy ones have 0.15 to 0.4 of it, and some lie between.", "The hybrid's gaps of these glasses can miss those of real films by about 2 eV either way. Silica's is 9.9 eV against a measured 8.9 (Afanas'ev and Stesmans, 2000), and MgO's barriers on GaN are 2.3 eV for holes and 0.1 for electrons, against a measured 1.2 and 2.8 (Supardan and colleagues, 2019)."], "against_photoemission": "This very pair wasn't compared. In the check's Ga₂O₃ on GaN, the insulator's conduction edge over the channel's valence edge is 0.38 eV below one group's measured value, and the barrier for holes is within 0.1 eV of one group's measured value. This design may miss by another amount.", "quench_ps": 13.8, "partly_crystallised": false, "strongest_bragg_peak_of_the_cations": 0.227, "barriers_ev": {"electrons": 1.068, "holes": 0.934}, "r2scan_gap_at_one_k_point_ev": 2.014, "largest_force_left_ev_angstrom": 0.084, "structure_from_learned_potential": {"lattice_angstrom": [[9.567, 5.524, 0.0], [-9.567, 5.524, 0.0], [0.0, 0.0, 48.242]], "sites_fractional": [["Ga", 0.0007, 0.5051, 0.5828], ["Ga", 0.166, 0.8339, 0.5803], ["Ga", 0.9989, 0.0026, 0.5805], ["Ga", 0.168, 0.3331, 0.5852], ["Ga", 0.3336, 0.6716, 0.5834], ["Ga", 0.3321, 0.166, 0.5812], ["Ga", 0.5059, 0.4994, 0.5814], ["Ga", 0.6645, 0.8336, 0.5819], ["Ga", 0.5016, 0.0047, 0.5796], ["Ga", 0.6721, 0.3367, 0.5797], ["Ga", 0.8399, 0.674, 0.5811], ["Ga", 0.8324, 0.166, 0.5792], ["N", 0.1671, 0.666, 0.5682], ["N", 0.3336, 0.002, 0.5674], ["N", 0.1674, 0.1711, 0.5685], ["N", 0.3359, 0.5016, 0.5712], ["N", 0.4994, 0.8353, 0.5682], ["N", 0.5016, 0.3322, 0.568], ["N", 0.6678, 0.6683, 0.5685], ["N", 0.83, 0.999, 0.5673], ["N", 0.6682, 0.1693, 0.5673], ["N", 0.8364, 0.504, 0.5676], ["N", 0.0027, 0.8383, 0.5673], ["N", 0.0029, 0.3357, 0.5695], ["Ga", 0.1668, 0.6662, 0.528], ["Ga", 0.333, 0.0003, 0.5274], ["Ga", 0.1667, 0.1679, 0.5281], ["Ga", 0.333, 0.5, 0.5291], ["Ga", 0.4998, 0.833, 0.5279], ["Ga", 0.4999, 0.3329, 0.5276], ["Ga", 0.667, 0.6671, 0.528], ["Ga", 0.8326, 0.9993, 0.5274], ["Ga", 0.6668, 0.1669, 0.527], ["Ga", 0.8345, 0.5009, 0.5276], ["Ga", 0.0004, 0.8339, 0.5274], ["Ga", 0.0015, 0.3345, 0.5285], ["N", 0.0, 0.5, 0.5145], ["N", 0.1667, 0.8333, 0.5145], ["N", 0.0, 0.0, 0.5145], ["N", 0.1667, 0.3333, 0.5145], ["N", 0.3333, 0.6667, 0.5145], ["N", 0.3333, 0.1667, 0.5145], ["N", 0.5, 0.5, 0.5145], ["N", 0.6667, 0.8333, 0.5145], ["N", 0.5, 0.0, 0.5145], ["N", 0.6667, 0.3333, 0.5145], ["N", 0.8333, 0.6667, 0.5145], ["N", 0.8333, 0.1667, 0.5145], ["Ga", 0.0, 0.5, 0.4739], ["Ga", 0.1667, 0.8333, 0.4739], ["Ga", 0.0, 0.0, 0.4739], ["Ga", 0.1667, 0.3333, 0.4739], ["Ga", 0.3333, 0.6667, 0.4739], ["Ga", 0.3333, 0.1667, 0.4739], ["Ga", 0.5, 0.5, 0.4739], ["Ga", 0.6667, 0.8333, 0.4739], ["Ga", 0.5, 0.0, 0.4739], ["Ga", 0.6667, 0.3333, 0.4739], ["Ga", 0.8333, 0.6667, 0.4739], ["Ga", 0.8333, 0.1667, 0.4739], ["N", 0.1667, 0.6667, 0.4607], ["N", 0.3333, 1.0, 0.4607], ["N", 0.1667, 0.1667, 0.4607], ["N", 0.3333, 0.5, 0.4607], ["N", 0.5, 0.8333, 0.4607], ["N", 0.5, 0.3333, 0.4607], ["N", 0.6667, 0.6667, 0.4607], ["N", 0.8333, 1.0, 0.4607], ["N", 0.6667, 0.1667, 0.4607], ["N", 0.8333, 0.5, 0.4607], ["N", 0.0, 0.8333, 0.4607], ["N", 1.0, 0.3333, 0.4607], ["Ga", 0.1667, 0.6667, 0.4201], ["Ga", 0.3333, 1.0, 0.4201], ["Ga", 0.1667, 0.1667, 0.4201], ["Ga", 0.3333, 0.5, 0.4201], ["Ga", 0.5, 0.8333, 0.4201], ["Ga", 0.5, 0.3333, 0.4201], ["Ga", 0.6667, 0.6667, 0.4201], ["Ga", 0.8333, 1.0, 0.4201], ["Ga", 0.6667, 0.1667, 0.4201], ["Ga", 0.8333, 0.5, 0.4201], ["Ga", 0.0, 0.8333, 0.4201], ["Ga", 1.0, 0.3333, 0.4201], ["N", 0.0, 0.5, 0.4068], ["N", 0.1667, 0.8333, 0.4068], ["N", 0.0, 0.0, 0.4068], ["N", 0.1667, 0.3333, 0.4068], ["N", 0.3333, 0.6667, 0.4068], ["N", 0.3333, 0.1667, 0.4068], ["N", 0.5, 0.5, 0.4068], ["N", 0.6667, 0.8333, 0.4068], ["N", 0.5, 0.0, 0.4068], ["N", 0.6667, 0.3333, 0.4068], ["N", 0.8333, 0.6667, 0.4068], ["N", 0.8333, 0.1667, 0.4068], ["Ga", 0.0, 0.5, 0.3663], ["Ga", 0.1667, 0.8333, 0.3663], ["Ga", 0.0, 0.0, 0.3663], ["Ga", 0.1667, 0.3333, 0.3663], ["Ga", 0.3333, 0.6667, 0.3663], ["Ga", 0.3333, 0.1667, 0.3663], ["Ga", 0.5, 0.5, 0.3663], ["Ga", 0.6667, 0.8333, 0.3663], ["Ga", 0.5, 0.0, 0.3663], ["Ga", 0.6667, 0.3333, 0.3663], ["Ga", 0.8333, 0.6667, 0.3663], ["Ga", 0.8333, 0.1667, 0.3663], ["N", 0.1667, 0.6667, 0.353], ["N", 0.3333, 1.0, 0.353], ["N", 0.1667, 0.1667, 0.353], ["N", 0.3333, 0.5, 0.353], ["N", 0.5, 0.8333, 0.353], ["N", 0.5, 0.3333, 0.353], ["N", 0.6667, 0.6667, 0.353], ["N", 0.8333, 1.0, 0.353], ["N", 0.6667, 0.1667, 0.353], ["N", 0.8333, 0.5, 0.353], ["N", 0.0, 0.8333, 0.353], ["N", 1.0, 0.3333, 0.353], ["H", 0.3333, 1.0, 0.3318], ["H", 0.1667, 0.1667, 0.3318], ["H", 0.3333, 0.5, 0.3318], ["H", 0.5, 0.8333, 0.3318], ["H", 0.6667, 0.6667, 0.3318], ["H", 0.6667, 0.1667, 0.3318], ["H", 0.8333, 0.5, 0.3318], ["H", 0.0, 0.8333, 0.3318], ["H", 1.0, 0.3333, 0.3318], ["Ga", 0.999, 0.5006, 0.0006], ["Ga", 0.1669, 0.8318, 0.9997], ["Ga", 0.9997, 0.9966, 0.0003], ["Ga", 0.1651, 0.3312, 0.0016], ["Ga", 0.3337, 0.6618, 0.0001], ["Ga", 0.3297, 0.1618, 0.0009], ["Ga", 0.4991, 0.4941, 0.0001], ["Ga", 0.6669, 0.8302, 0.0011], ["Ga", 0.4993, 0.9968, 0.0006], ["Ga", 0.6661, 0.3328, 0.0042], ["Ga", 0.835, 0.6669, 0.9978], ["Ga", 0.828, 0.1643, 1.0], ["N", 0.1692, 0.6655, 0.013], ["N", 0.3348, 0.9986, 0.0135], ["N", 0.1645, 0.1642, 0.0134], ["N", 0.3339, 0.4968, 0.0136], ["N", 0.4991, 0.8301, 0.0132], ["N", 0.495, 0.3289, 0.0144], ["N", 0.6652, 0.6618, 0.0126], ["N", 0.8333, 0.0002, 0.0128], ["N", 0.6646, 0.1626, 0.0143], ["N", 0.8335, 0.5022, 0.0137], ["N", 0.9994, 0.8308, 0.0137], ["N", 0.9961, 0.3297, 0.0133], ["Ga", 0.1674, 0.667, 0.0536], ["Ga", 0.3335, 0.9997, 0.0539], ["Ga", 0.1663, 0.166, 0.054], ["Ga", 0.3339, 0.5, 0.054], ["Ga", 0.4998, 0.8328, 0.0539], ["Ga", 0.4986, 0.3329, 0.0545], ["Ga", 0.6671, 0.6656, 0.0534], ["Ga", 0.8339, 0.0005, 0.0537], ["Ga", 0.6666, 0.1655, 0.0545], ["Ga", 0.8343, 0.5019, 0.054], ["Ga", 0.9998, 0.8326, 0.0536], ["Ga", 0.9992, 0.3328, 0.0538], ["N", 0.0, 0.5, 0.0671], ["N", 0.1667, 0.8333, 0.0671], ["N", 0.0, 0.0, 0.0671], ["N", 0.1667, 0.3333, 0.0671], ["N", 0.3333, 0.6667, 0.0671], ["N", 0.3333, 0.1667, 0.0671], ["N", 0.5, 0.5, 0.0671], ["N", 0.6667, 0.8333, 0.0671], ["N", 0.5, 0.0, 0.0671], ["N", 0.6667, 0.3333, 0.0671], ["N", 0.8333, 0.6667, 0.0671], ["N", 0.8333, 0.1667, 0.0671], ["Ga", 0.0, 0.5, 0.1077], ["Ga", 0.1667, 0.8333, 0.1077], ["Ga", 0.0, 0.0, 0.1077], ["Ga", 0.1667, 0.3333, 0.1077], ["Ga", 0.3333, 0.6667, 0.1077], ["Ga", 0.3333, 0.1667, 0.1077], ["Ga", 0.5, 0.5, 0.1077], ["Ga", 0.6667, 0.8333, 0.1077], ["Ga", 0.5, 0.0, 0.1077], ["Ga", 0.6667, 0.3333, 0.1077], ["Ga", 0.8333, 0.6667, 0.1077], ["Ga", 0.8333, 0.1667, 0.1077], ["N", 0.1667, 0.6667, 0.1209], ["N", 0.3333, 1.0, 0.1209], ["N", 0.1667, 0.1667, 0.1209], ["N", 0.3333, 0.5, 0.1209], ["N", 0.5, 0.8333, 0.1209], ["N", 0.5, 0.3333, 0.1209], ["N", 0.6667, 0.6667, 0.1209], ["N", 0.8333, 1.0, 0.1209], ["N", 0.6667, 0.1667, 0.1209], ["N", 0.8333, 0.5, 0.1209], ["N", 0.0, 0.8333, 0.1209], ["N", 1.0, 0.3333, 0.1209], ["Ga", 0.1667, 0.6667, 0.1615], ["Ga", 0.3333, 1.0, 0.1615], ["Ga", 0.1667, 0.1667, 0.1615], ["Ga", 0.3333, 0.5, 0.1615], ["Ga", 0.5, 0.8333, 0.1615], ["Ga", 0.5, 0.3333, 0.1615], ["Ga", 0.6667, 0.6667, 0.1615], ["Ga", 0.8333, 1.0, 0.1615], ["Ga", 0.6667, 0.1667, 0.1615], ["Ga", 0.8333, 0.5, 0.1615], ["Ga", 0.0, 0.8333, 0.1615], ["Ga", 1.0, 0.3333, 0.1615], ["N", 0.0, 0.5, 0.1748], ["N", 0.1667, 0.8333, 0.1748], ["N", 0.0, 0.0, 0.1748], ["N", 0.1667, 0.3333, 0.1748], ["N", 0.3333, 0.6667, 0.1748], ["N", 0.3333, 0.1667, 0.1748], ["N", 0.5, 0.5, 0.1748], ["N", 0.6667, 0.8333, 0.1748], ["N", 0.5, 0.0, 0.1748], ["N", 0.6667, 0.3333, 0.1748], ["N", 0.8333, 0.6667, 0.1748], ["N", 0.8333, 0.1667, 0.1748], ["Ga", 0.0, 0.5, 0.2153], ["Ga", 0.1667, 0.8333, 0.2153], ["Ga", 0.0, 0.0, 0.2153], ["Ga", 0.1667, 0.3333, 0.2153], ["Ga", 0.3333, 0.6667, 0.2153], ["Ga", 0.3333, 0.1667, 0.2153], ["Ga", 0.5, 0.5, 0.2153], ["Ga", 0.6667, 0.8333, 0.2153], ["Ga", 0.5, 0.0, 0.2153], ["Ga", 0.6667, 0.3333, 0.2153], ["Ga", 0.8333, 0.6667, 0.2153], ["Ga", 0.8333, 0.1667, 0.2153], ["N", 0.1667, 0.6667, 0.2286], ["N", 0.3333, 1.0, 0.2286], ["N", 0.1667, 0.1667, 0.2286], ["N", 0.3333, 0.5, 0.2286], ["N", 0.5, 0.8333, 0.2286], ["N", 0.5, 0.3333, 0.2286], ["N", 0.6667, 0.6667, 0.2286], ["N", 0.8333, 1.0, 0.2286], ["N", 0.6667, 0.1667, 0.2286], ["N", 0.8333, 0.5, 0.2286], ["N", 0.0, 0.8333, 0.2286], ["N", 1.0, 0.3333, 0.2286], ["H", 0.3333, 1.0, 0.2498], ["H", 0.1667, 0.1667, 0.2498], ["H", 0.3333, 0.5, 0.2498], ["H", 0.5, 0.8333, 0.2498], ["H", 0.6667, 0.6667, 0.2498], ["H", 0.6667, 0.1667, 0.2498], ["H", 0.8333, 0.5, 0.2498], ["H", 0.0, 0.8333, 0.2498], ["H", 1.0, 0.3333, 0.2498], ["Ga", 0.9784, 0.3252, 0.6312], ["O", 0.2532, 0.5474, 0.681], ["Ga", 0.5195, 0.8278, 0.9462], ["O", 0.4988, 0.0241, 0.6183], ["Sr", 0.4951, 0.6526, 0.6514], ["O", 0.1383, 0.1747, 0.6907], ["O", 0.442, 0.6231, 0.8061], ["O", 0.488, 0.8153, 0.9106], ["O", 0.4446, 0.9309, 0.7911], ["O", 0.1157, 0.143, 0.9044], ["O", 0.7677, 0.2287, 0.876], ["O", 0.9809, 0.0071, 0.6177], ["Ga", 0.3023, 0.2193, 0.8222], ["O", 0.5478, 0.2207, 0.9203], ["O", 0.9886, 0.3226, 0.67], ["Ga", 0.332, 0.4836, 0.9452], ["Ga", 0.3728, 0.61, 0.7115], ["Ga", 0.7169, 0.0899, 0.8492], ["O", 0.3371, 0.7088, 0.7398], ["Ga", 0.768, 0.8261, 0.847], ["O", 0.3492, 0.7054, 0.6212], ["O", 0.4635, 0.3872, 0.8369], ["O", 0.3693, 0.6383, 0.8602], ["O", 0.6184, 0.8154, 0.7616], ["O", 0.2468, 0.9128, 0.7459], ["Ga", 0.4848, 0.2992, 0.9471], ["O", 0.8236, 0.1613, 0.6187], ["Ga", 0.8766, 0.4845, 0.7264], ["O", 0.6207, 0.5342, 0.786], ["O", 0.0017, 0.9879, 0.9618], ["O", 0.3728, 0.1561, 0.7912], ["O", 0.1967, 0.2965, 0.8153], ["Ga", 0.1725, 0.721, 0.7463], ["Ga", 0.9498, 0.0061, 0.6983], ["O", 0.1766, 0.8475, 0.9625], ["O", 0.9656, 0.8431, 0.6829], ["Ga", 0.6409, 0.4503, 0.817], ["O", 0.8525, 0.0285, 0.669], ["O", 0.8191, 0.1921, 0.9601], ["O", 0.692, 0.3439, 0.6188], ["Ga", 0.6186, 0.6996, 0.7894], ["O", 0.7002, 0.5498, 0.6702], ["O", 0.6525, 0.1047, 0.67], ["O", 0.3368, 0.4443, 0.7277], ["Ga", 0.1593, 0.3153, 0.8954], ["O", 0.1961, 0.162, 0.7484], ["O", 0.0149, 0.3146, 0.7846], ["Ga", 0.1788, 0.3542, 0.6703], ["O", 0.841, 0.4314, 0.7622], ["O", 0.5763, 0.9856, 0.7311], ["O", 0.8512, 0.0903, 0.7187], ["Ga", 0.1634, 0.9921, 0.9454], ["O", 0.3603, 0.3896, 0.6672], ["Ga", 0.9752, 0.4571, 0.7866], ["O", 0.677, 0.8361, 0.9625], ["O", 0.8397, 0.6844, 0.96], ["Ga", 0.8234, 0.9941, 0.6326], ["O", 0.1477, 0.3331, 0.6246], ["Ga", 0.0283, 0.2952, 0.8249], ["Ga", 0.9482, 0.5836, 0.8461], ["Ga", 0.4971, 0.1008, 0.8082], ["O", 0.3311, 0.4386, 0.9098], ["O", 0.1079, 0.9018, 0.9125], ["Sr", 0.4373, 0.032, 0.7015], ["O", 0.8288, 0.8596, 0.9094], ["Ga", 0.9456, 0.3688, 0.8808], ["Sr", 0.0216, 0.6648, 0.9277], ["O", 0.4718, 0.4519, 0.9611], ["Ga", 0.4511, 0.5532, 0.8411], ["O", 0.6786, 0.9173, 0.862], ["O", 0.637, 0.311, 0.9669], ["O", 0.5262, 0.2593, 0.6617], ["O", 0.7627, 0.5226, 0.8446], ["Ga", 0.4793, 0.8678, 0.7594], ["O", 0.5293, 0.9924, 0.9617], ["Ga", 0.6269, 0.3825, 0.6926], ["Sr", 0.1326, 0.9801, 0.6482], ["Ga", 0.0945, 0.9234, 0.8316], ["O", 0.2939, 0.8707, 0.6679], ["O", 0.9965, 0.4907, 0.6211], ["O", 0.9885, 0.4606, 0.8254], ["Sr", 0.5927, 0.3438, 0.7588], ["O", 0.8554, 0.6707, 0.6185], ["Sr", 0.2593, 0.4447, 0.7738], ["Ga", 0.6144, 0.1786, 0.6402], ["O", 0.7398, 0.5409, 0.7209], ["Ga", 0.29, 0.2645, 0.7173], ["O", 0.5519, 0.7382, 0.6997], ["O", 0.0875, 0.7561, 0.8357], ["Ga", 0.9958, 0.3413, 0.9499], ["O", 0.1394, 0.6239, 0.7791], ["O", 0.9696, 0.5434, 0.8824], ["O", 0.8214, 0.8493, 0.7224], ["Ga", 0.4182, 0.3157, 0.6408], ["O", 0.1622, 0.3542, 0.9633], ["O", 0.4642, 0.2694, 0.7149], ["Ga", 0.8086, 0.7036, 0.6998], ["O", 0.3175, 0.1536, 0.9614], ["O", 0.2616, 0.0728, 0.8445], ["Ga", 0.6755, 0.8911, 0.7228], ["Ga", 0.8201, 0.1801, 0.6885], ["O", 0.5348, 0.4841, 0.6202], ["O", 0.9985, 0.4967, 0.963], ["Ga", 0.3437, 0.8624, 0.6326], ["Ga", 0.716, 0.5176, 0.633], ["O", 0.0312, 0.361, 0.9137], ["Sr", 0.9084, 0.0443, 0.7798], ["O", 0.7682, 0.8245, 0.8094], ["O", 0.0783, 0.9693, 0.7951], ["O", 0.5364, 0.0596, 0.8427], ["Ga", 0.833, 0.8363, 0.9456], ["O", 0.3737, 0.6571, 0.9618], ["O", 0.049, 0.6258, 0.7178], ["O", 0.6668, 0.8414, 0.6201], ["O", 0.0779, 0.3375, 0.863], ["O", 0.1777, 0.8359, 0.6177], ["Ga", 0.5318, 0.7598, 0.8796], ["Ga", 0.6446, 0.1713, 0.9465], ["Sr", 0.5683, 0.2632, 0.8704], ["Sr", 0.0935, 0.6305, 0.6659], ["O", 0.6176, 0.6623, 0.8623], ["O", 0.3192, 0.1673, 0.6191], ["O", 0.9558, 0.9107, 0.8565], ["Ga", 0.003, 0.9648, 0.8937], ["Ga", 0.2161, 0.0308, 0.7684], ["O", 0.8588, 0.1294, 0.8249], ["Sr", 0.2919, 0.7394, 0.8239], ["O", 0.636, 0.287, 0.8064], ["O", 0.7728, 0.336, 0.7021]]}, "structure_after_r2scan": {"lattice_angstrom": [[9.567, 5.524, 0.0], [-9.567, 5.524, 0.0], [0.0, 0.0, 48.242]], "sites_fractional": [["Ga", 0.0016, 0.5048, 0.5831], ["Ga", 0.1671, 0.8343, 0.5804], ["Ga", 0.0003, 0.003, 0.5805], ["Ga", 0.1692, 0.3337, 0.5848], ["Ga", 0.3346, 0.6718, 0.5834], ["Ga", 0.3331, 0.1666, 0.5813], ["Ga", 0.507, 0.4998, 0.5815], ["Ga", 0.6659, 0.8341, 0.5818], ["Ga", 0.5027, 0.0052, 0.5797], ["Ga", 0.673, 0.337, 0.5798], ["Ga", 0.8408, 0.6742, 0.581], ["Ga", 0.834, 0.1666, 0.5794], ["N", 0.1678, 0.6662, 0.5683], ["N", 0.335, 0.0027, 0.5674], ["N", 0.1686, 0.1713, 0.5684], ["N", 0.3374, 0.5024, 0.571], ["N", 0.5007, 0.8361, 0.5682], ["N", 0.5028, 0.3327, 0.5681], ["N", 0.6687, 0.6686, 0.5685], ["N", 0.8315, 0.9998, 0.5673], ["N", 0.6696, 0.1698, 0.5674], ["N", 0.8375, 0.5041, 0.5677], ["N", 0.0037, 0.8387, 0.5673], ["N", 0.0037, 0.3361, 0.5693], ["Ga", 0.1667, 0.6661, 0.5282], ["Ga", 0.3332, 0.0005, 0.5275], ["Ga", 0.1669, 0.1679, 0.5282], ["Ga", 0.3333, 0.5002, 0.5291], ["Ga", 0.4999, 0.8332, 0.528], ["Ga", 0.5, 0.333, 0.5277], ["Ga", 0.6671, 0.6671, 0.528], ["Ga", 0.8328, 0.9994, 0.5274], ["Ga", 0.6669, 0.167, 0.5271], ["Ga", 0.8348, 0.501, 0.5277], ["Ga", 0.0005, 0.834, 0.5275], ["Ga", 0.0016, 0.3346, 0.5285], ["N", 0.0, 0.5, 0.5145], ["N", 0.1667, 0.8333, 0.5145], ["N", 0.0, 0.0, 0.5145], ["N", 0.1667, 0.3333, 0.5145], ["N", 0.3333, 0.6667, 0.5145], ["N", 0.3333, 0.1667, 0.5145], ["N", 0.5, 0.5, 0.5145], ["N", 0.6667, 0.8333, 0.5145], ["N", 0.5, 0.0, 0.5145], ["N", 0.6667, 0.3333, 0.5145], ["N", 0.8333, 0.6667, 0.5145], ["N", 0.8333, 0.1667, 0.5145], ["Ga", 0.0, 0.5, 0.4739], ["Ga", 0.1667, 0.8333, 0.4739], ["Ga", 0.0, 0.0, 0.4739], ["Ga", 0.1667, 0.3333, 0.4739], ["Ga", 0.3333, 0.6667, 0.4739], ["Ga", 0.3333, 0.1667, 0.4739], ["Ga", 0.5, 0.5, 0.4739], ["Ga", 0.6667, 0.8333, 0.4739], ["Ga", 0.5, 0.0, 0.4739], ["Ga", 0.6667, 0.3333, 0.4739], ["Ga", 0.8333, 0.6667, 0.4739], ["Ga", 0.8333, 0.1667, 0.4739], ["N", 0.1667, 0.6667, 0.4607], ["N", 0.3333, 1.0, 0.4607], ["N", 0.1667, 0.1667, 0.4607], ["N", 0.3333, 0.5, 0.4607], ["N", 0.5, 0.8333, 0.4607], ["N", 0.5, 0.3333, 0.4607], ["N", 0.6667, 0.6667, 0.4607], ["N", 0.8333, 1.0, 0.4607], ["N", 0.6667, 0.1667, 0.4607], ["N", 0.8333, 0.5, 0.4607], ["N", 0.0, 0.8333, 0.4607], ["N", 1.0, 0.3333, 0.4607], ["Ga", 0.1667, 0.6667, 0.4201], ["Ga", 0.3333, 1.0, 0.4201], ["Ga", 0.1667, 0.1667, 0.4201], ["Ga", 0.3333, 0.5, 0.4201], ["Ga", 0.5, 0.8333, 0.4201], ["Ga", 0.5, 0.3333, 0.4201], ["Ga", 0.6667, 0.6667, 0.4201], ["Ga", 0.8333, 1.0, 0.4201], ["Ga", 0.6667, 0.1667, 0.4201], ["Ga", 0.8333, 0.5, 0.4201], ["Ga", 0.0, 0.8333, 0.4201], ["Ga", 1.0, 0.3333, 0.4201], ["N", 0.0, 0.5, 0.4068], ["N", 0.1667, 0.8333, 0.4068], ["N", 0.0, 0.0, 0.4068], ["N", 0.1667, 0.3333, 0.4068], ["N", 0.3333, 0.6667, 0.4068], ["N", 0.3333, 0.1667, 0.4068], ["N", 0.5, 0.5, 0.4068], ["N", 0.6667, 0.8333, 0.4068], ["N", 0.5, 0.0, 0.4068], ["N", 0.6667, 0.3333, 0.4068], ["N", 0.8333, 0.6667, 0.4068], ["N", 0.8333, 0.1667, 0.4068], ["Ga", 0.0, 0.5, 0.3663], ["Ga", 0.1667, 0.8333, 0.3663], ["Ga", 0.0, 0.0, 0.3663], ["Ga", 0.1667, 0.3333, 0.3663], ["Ga", 0.3333, 0.6667, 0.3663], ["Ga", 0.3333, 0.1667, 0.3663], ["Ga", 0.5, 0.5, 0.3663], ["Ga", 0.6667, 0.8333, 0.3663], ["Ga", 0.5, 0.0, 0.3663], ["Ga", 0.6667, 0.3333, 0.3663], ["Ga", 0.8333, 0.6667, 0.3663], ["Ga", 0.8333, 0.1667, 0.3663], ["N", 0.1667, 0.6667, 0.353], ["N", 0.3333, 1.0, 0.353], ["N", 0.1667, 0.1667, 0.353], ["N", 0.3333, 0.5, 0.353], ["N", 0.5, 0.8333, 0.353], ["N", 0.5, 0.3333, 0.353], ["N", 0.6667, 0.6667, 0.353], ["N", 0.8333, 1.0, 0.353], ["N", 0.6667, 0.1667, 0.353], ["N", 0.8333, 0.5, 0.353], ["N", 0.0, 0.8333, 0.353], ["N", 1.0, 0.3333, 0.353], ["H", 0.3333, 1.0, 0.3318], ["H", 0.1667, 0.1667, 0.3318], ["H", 0.3333, 0.5, 0.3318], ["H", 0.5, 0.8333, 0.3318], ["H", 0.6667, 0.6667, 0.3318], ["H", 0.6667, 0.1667, 0.3318], ["H", 0.8333, 0.5, 0.3318], ["H", 0.0, 0.8333, 0.3318], ["H", 1.0, 0.3333, 0.3318], ["Ga", 0.9981, 0.5012, 0.9999], ["Ga", 0.1651, 0.8308, 0.9996], ["Ga", 0.9993, 0.9971, 0.0001], ["Ga", 0.163, 0.3313, 0.0012], ["Ga", 0.3332, 0.6624, 0.9997], ["Ga", 0.3288, 0.1617, 0.001], ["Ga", 0.4976, 0.4938, 0.9997], ["Ga", 0.6661, 0.8303, 0.001], ["Ga", 0.498, 0.9965, 0.0007], ["Ga", 0.6655, 0.3331, 0.0039], ["Ga", 0.8338, 0.6671, 0.998], ["Ga", 0.8267, 0.1644, 0.9999], ["N", 0.1685, 0.6649, 0.0128], ["N", 0.3334, 0.9981, 0.0135], ["N", 0.164, 0.1651, 0.0134], ["N", 0.3327, 0.4968, 0.0133], ["N", 0.4985, 0.83, 0.0132], ["N", 0.4945, 0.3293, 0.0143], ["N", 0.6635, 0.6615, 0.0127], ["N", 0.8327, 0.0004, 0.0127], ["N", 0.6635, 0.1628, 0.0144], ["N", 0.8329, 0.5023, 0.0136], ["N", 0.9985, 0.8311, 0.0138], ["N", 0.9947, 0.3303, 0.0132], ["Ga", 0.1672, 0.6668, 0.0534], ["Ga", 0.3333, 0.9996, 0.0539], ["Ga", 0.1661, 0.1663, 0.0539], ["Ga", 0.3337, 0.5, 0.0538], ["Ga", 0.4996, 0.8328, 0.0538], ["Ga", 0.4985, 0.333, 0.0544], ["Ga", 0.6667, 0.6655, 0.0534], ["Ga", 0.8338, 0.0006, 0.0536], ["Ga", 0.6664, 0.1655, 0.0544], ["Ga", 0.8343, 0.5019, 0.0539], ["Ga", 0.9996, 0.8326, 0.0536], ["Ga", 0.9989, 0.333, 0.0537], ["N", 0.0, 0.5, 0.0671], ["N", 0.1667, 0.8333, 0.0671], ["N", 0.0, 0.0, 0.0671], ["N", 0.1667, 0.3333, 0.0671], ["N", 0.3333, 0.6667, 0.0671], ["N", 0.3333, 0.1667, 0.0671], ["N", 0.5, 0.5, 0.0671], ["N", 0.6667, 0.8333, 0.0671], ["N", 0.5, 0.0, 0.0671], ["N", 0.6667, 0.3333, 0.0671], ["N", 0.8333, 0.6667, 0.0671], ["N", 0.8333, 0.1667, 0.0671], ["Ga", 0.0, 0.5, 0.1077], ["Ga", 0.1667, 0.8333, 0.1077], ["Ga", 0.0, 0.0, 0.1077], ["Ga", 0.1667, 0.3333, 0.1077], ["Ga", 0.3333, 0.6667, 0.1077], ["Ga", 0.3333, 0.1667, 0.1077], ["Ga", 0.5, 0.5, 0.1077], ["Ga", 0.6667, 0.8333, 0.1077], ["Ga", 0.5, 0.0, 0.1077], ["Ga", 0.6667, 0.3333, 0.1077], ["Ga", 0.8333, 0.6667, 0.1077], ["Ga", 0.8333, 0.1667, 0.1077], ["N", 0.1667, 0.6667, 0.1209], ["N", 0.3333, 1.0, 0.1209], ["N", 0.1667, 0.1667, 0.1209], ["N", 0.3333, 0.5, 0.1209], ["N", 0.5, 0.8333, 0.1209], ["N", 0.5, 0.3333, 0.1209], ["N", 0.6667, 0.6667, 0.1209], ["N", 0.8333, 1.0, 0.1209], ["N", 0.6667, 0.1667, 0.1209], ["N", 0.8333, 0.5, 0.1209], ["N", 0.0, 0.8333, 0.1209], ["N", 1.0, 0.3333, 0.1209], ["Ga", 0.1667, 0.6667, 0.1615], ["Ga", 0.3333, 1.0, 0.1615], ["Ga", 0.1667, 0.1667, 0.1615], ["Ga", 0.3333, 0.5, 0.1615], ["Ga", 0.5, 0.8333, 0.1615], ["Ga", 0.5, 0.3333, 0.1615], ["Ga", 0.6667, 0.6667, 0.1615], ["Ga", 0.8333, 1.0, 0.1615], ["Ga", 0.6667, 0.1667, 0.1615], ["Ga", 0.8333, 0.5, 0.1615], ["Ga", 0.0, 0.8333, 0.1615], ["Ga", 1.0, 0.3333, 0.1615], ["N", 0.0, 0.5, 0.1748], ["N", 0.1667, 0.8333, 0.1748], ["N", 0.0, 0.0, 0.1748], ["N", 0.1667, 0.3333, 0.1748], ["N", 0.3333, 0.6667, 0.1748], ["N", 0.3333, 0.1667, 0.1748], ["N", 0.5, 0.5, 0.1748], ["N", 0.6667, 0.8333, 0.1748], ["N", 0.5, 0.0, 0.1748], ["N", 0.6667, 0.3333, 0.1748], ["N", 0.8333, 0.6667, 0.1748], ["N", 0.8333, 0.1667, 0.1748], ["Ga", 0.0, 0.5, 0.2153], ["Ga", 0.1667, 0.8333, 0.2153], ["Ga", 0.0, 0.0, 0.2153], ["Ga", 0.1667, 0.3333, 0.2153], ["Ga", 0.3333, 0.6667, 0.2153], ["Ga", 0.3333, 0.1667, 0.2153], ["Ga", 0.5, 0.5, 0.2153], ["Ga", 0.6667, 0.8333, 0.2153], ["Ga", 0.5, 0.0, 0.2153], ["Ga", 0.6667, 0.3333, 0.2153], ["Ga", 0.8333, 0.6667, 0.2153], ["Ga", 0.8333, 0.1667, 0.2153], ["N", 0.1667, 0.6667, 0.2286], ["N", 0.3333, 1.0, 0.2286], ["N", 0.1667, 0.1667, 0.2286], ["N", 0.3333, 0.5, 0.2286], ["N", 0.5, 0.8333, 0.2286], ["N", 0.5, 0.3333, 0.2286], ["N", 0.6667, 0.6667, 0.2286], ["N", 0.8333, 1.0, 0.2286], ["N", 0.6667, 0.1667, 0.2286], ["N", 0.8333, 0.5, 0.2286], ["N", 0.0, 0.8333, 0.2286], ["N", 1.0, 0.3333, 0.2286], ["H", 0.3333, 1.0, 0.2498], ["H", 0.1667, 0.1667, 0.2498], ["H", 0.3333, 0.5, 0.2498], ["H", 0.5, 0.8333, 0.2498], ["H", 0.6667, 0.6667, 0.2498], ["H", 0.6667, 0.1667, 0.2498], ["H", 0.8333, 0.5, 0.2498], ["H", 0.0, 0.8333, 0.2498], ["H", 1.0, 0.3333, 0.2498], ["Ga", 0.9835, 0.3254, 0.6315], ["O", 0.2551, 0.5461, 0.682], ["Ga", 0.519, 0.8291, 0.9458], ["O", 0.5011, 0.0252, 0.6184], ["Sr", 0.497, 0.6548, 0.6515], ["O", 0.143, 0.1753, 0.6915], ["O", 0.4481, 0.632, 0.8077], ["O", 0.5125, 0.8382, 0.9099], ["O", 0.4583, 0.9469, 0.788], ["O", 0.1177, 0.1484, 0.9026], ["O", 0.7502, 0.2194, 0.8744], ["O", 0.9831, 0.006, 0.6178], ["Ga", 0.3139, 0.23, 0.8218], ["O", 0.5396, 0.2124, 0.9208], ["O", 0.9929, 0.3203, 0.6702], ["Ga", 0.3267, 0.483, 0.9449], ["Ga", 0.3766, 0.6074, 0.712], ["Ga", 0.7207, 0.0811, 0.8485], ["O", 0.3384, 0.7052, 0.7403], ["Ga", 0.7784, 0.8042, 0.8458], ["O", 0.3497, 0.7054, 0.6211], ["O", 0.4731, 0.3924, 0.8388], ["O", 0.38, 0.6483, 0.8617], ["O", 0.6195, 0.8139, 0.7609], ["O", 0.2493, 0.9112, 0.7462], ["Ga", 0.4821, 0.2974, 0.9471], ["O", 0.8278, 0.1615, 0.6188], ["Ga", 0.8781, 0.4803, 0.7269], ["O", 0.613, 0.533, 0.7873], ["O", 0.002, 0.988, 0.9618], ["O", 0.3826, 0.1626, 0.7912], ["O", 0.2092, 0.3105, 0.817], ["Ga", 0.1745, 0.7198, 0.7469], ["Ga", 0.9549, 0.0059, 0.6988], ["O", 0.1712, 0.8425, 0.9625], ["O", 0.9727, 0.8432, 0.6835], ["Ga", 0.6522, 0.4647, 0.8194], ["O", 0.8562, 0.0257, 0.6693], ["O", 0.8153, 0.1918, 0.9604], ["O", 0.6933, 0.344, 0.6189], ["Ga", 0.6221, 0.7039, 0.7897], ["O", 0.7073, 0.5494, 0.6704], ["O", 0.6571, 0.1041, 0.6696], ["O", 0.3376, 0.4418, 0.7288], ["Ga", 0.1473, 0.3177, 0.8947], ["O", 0.1951, 0.1548, 0.7487], ["O", 0.0239, 0.3234, 0.7853], ["Ga", 0.1823, 0.3537, 0.6719], ["O", 0.8401, 0.4275, 0.7628], ["O", 0.5792, 0.9808, 0.7285], ["O", 0.8575, 0.0909, 0.719], ["Ga", 0.1636, 0.9891, 0.9456], ["O", 0.3636, 0.3919, 0.6671], ["Ga", 0.9763, 0.4614, 0.7874], ["O", 0.6764, 0.8375, 0.9625], ["O", 0.8349, 0.6842, 0.9604], ["Ga", 0.8261, 0.9938, 0.6328], ["O", 0.1515, 0.3346, 0.6238], ["Ga", 0.0321, 0.3002, 0.8247], ["Ga", 0.9622, 0.6018, 0.8451], ["Ga", 0.5112, 0.1096, 0.8073], ["O", 0.3179, 0.4444, 0.9093], ["O", 0.1178, 0.9086, 0.9118], ["Sr", 0.4399, 0.0353, 0.7011], ["O", 0.8344, 0.8553, 0.9094], ["Ga", 0.9262, 0.3649, 0.8787], ["Sr", 0.0046, 0.6625, 0.926], ["O", 0.4653, 0.4486, 0.9608], ["Ga", 0.453, 0.5549, 0.8422], ["O", 0.6976, 0.9145, 0.8612], ["O", 0.6354, 0.3108, 0.9667], ["O", 0.5284, 0.2587, 0.6621], ["O", 0.8041, 0.606, 0.8356], ["Ga", 0.484, 0.8696, 0.7575], ["O", 0.5265, 0.9912, 0.962], ["Ga", 0.6305, 0.3823, 0.693], ["Sr", 0.1359, 0.9817, 0.6485], ["Ga", 0.1107, 0.9304, 0.8328], ["O", 0.2977, 0.8698, 0.668], ["O", 0.9971, 0.4894, 0.6213], ["O", 0.9763, 0.4612, 0.8259], ["Sr", 0.5944, 0.3526, 0.7599], ["O", 0.8556, 0.6721, 0.6184], ["Sr", 0.2673, 0.4622, 0.7747], ["Ga", 0.6178, 0.1793, 0.6404], ["O", 0.744, 0.5399, 0.7213], ["Ga", 0.292, 0.2623, 0.7186], ["O", 0.5554, 0.7321, 0.6999], ["O", 0.1187, 0.7717, 0.8387], ["Ga", 0.9898, 0.3418, 0.949], ["O", 0.1421, 0.6274, 0.7801], ["O", 0.948, 0.539, 0.8813], ["O", 0.8256, 0.8471, 0.7224], ["Ga", 0.4215, 0.3167, 0.6411], ["O", 0.1564, 0.3558, 0.9631], ["O", 0.4681, 0.2717, 0.7156], ["Ga", 0.8151, 0.7024, 0.7], ["O", 0.3158, 0.1519, 0.9617], ["O", 0.2772, 0.086, 0.8453], ["Ga", 0.6801, 0.8875, 0.7223], ["Ga", 0.8227, 0.1777, 0.6889], ["O", 0.5374, 0.4848, 0.6203], ["O", 0.9941, 0.498, 0.9623], ["Ga", 0.3457, 0.8633, 0.6326], ["Ga", 0.719, 0.5182, 0.6331], ["O", 0.0097, 0.3511, 0.9125], ["Sr", 0.9163, 0.0482, 0.7799], ["O", 0.7721, 0.8325, 0.8088], ["O", 0.0916, 0.9762, 0.7969], ["O", 0.5329, 0.0349, 0.8401], ["Ga", 0.8321, 0.8379, 0.9458], ["O", 0.3736, 0.659, 0.9614], ["O", 0.0507, 0.6225, 0.7185], ["O", 0.6691, 0.8423, 0.6199], ["O", 0.069, 0.3426, 0.8626], ["O", 0.1809, 0.839, 0.6177], ["Ga", 0.549, 0.7675, 0.8796], ["Ga", 0.6413, 0.1688, 0.9464], ["Sr", 0.5097, 0.1972, 0.871], ["Sr", 0.0976, 0.6305, 0.6667], ["O", 0.6211, 0.6568, 0.8635], ["O", 0.3221, 0.1693, 0.6192], ["O", 0.9663, 0.9099, 0.8566], ["Ga", 0.0069, 0.9676, 0.8934], ["Ga", 0.2237, 0.0309, 0.769], ["O", 0.8632, 0.135, 0.8239], ["Sr", 0.3254, 0.7666, 0.8247], ["O", 0.6427, 0.297, 0.8111], ["O", 0.7756, 0.3339, 0.7021]]}, "definitions": "The barrier for holes is the channel's valence edge less the insulator's, and that for electrons is the insulator's conduction edge less the channel's. By our own rule, the glass's valence edge passes over one filled level for every 20 anions, which in oxides usually puts it 0.2 to 0.7 eV under the highest, and with nitrogen can put it further. Its conduction edge passes over up to as many empty levels that are spread over fewer than ten atoms.", "run_times": ["r²SCAN and HSE06 on the channel's crystal (4 atoms): 11 s on 16 vCPUs (Intel Xeon).", "melt, quench and vibrations of the glass with PET-MAD, 6 runs (120 atoms): 3,420 to 3,560 s each on 4 vCPUs (AMD EPYC).", "r²SCAN relaxation of the glass in the DFT code, 6 runs (120 atoms): 211 to 1,237 s each on 16 vCPUs (AMD EPYC).", "levels of the glass in the DFT code, once with HSE06 and twice with dielectric-dependent PBE0, 6 runs (120 atoms): 498 to 1,607 s each on 16 vCPUs (AMD EPYC, Intel Xeon).", "melt and quench of the insulator on the channel with PET-MAD, 10 runs (297 atoms): 1,267 to 2,185 s each on 16 vCPUs (AMD EPYC).", "r²SCAN relaxation of the stack in the DFT code, 10 runs (387 atoms): 347 to 1,345 s each on 16 vCPUs (AMD EPYC, Intel Xeon)."]}